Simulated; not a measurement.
{"formula": "Mg2PaOsO8", "space_group": "Cmmm", "property": "refractive index and optical absorption", "method": {"name": "r²SCAN by independent particles, moved to HSE06's gap, without excitons, local fields, phonons or spin–orbit coupling", "program": "dft", "known_error": "We have no test on magnets, and in our tests on 54 other crystals with direct gaps over 1.2 eV, it missed the refractive index measured below the gap by 3% on average."}, "notes": ["Spin–orbit coupling, which is left out, may change the gap and this spectrum.", "The onsets share the error of HSE06's gap. In our one test on a magnet of a 4d or 5d metal HSE06's gap was about 2 eV wider than the measured one, and in 44 magnetic insulators of 3d metals it missed by 0.7 eV on average.", "The remaining notes are on the crystal's structure and ground state.", "Few compounds of Pa have been made, so a missing competing phase is likelier than usual.", "The magnetic orders were compared without spin–orbit coupling, which is strong on Os, and can change which is lowest.", "r²SCAN can choose the wrong magnetic order, or give one to a crystal that really has none."], "caution": "Some of these results are doubtful; see the notes after them.", "structure": {"cell": {"a": 6.564, "b": 6.646, "c": 6.556}, "sites": [["Mg", "4k", 0, 0, 0.2554], ["Pa", "2b", 0.5, 0, 0], ["Os", "2c", 0.5, 0, 0.5], ["O", "4g", 0.1945, 0, 0], ["O", "4h", 0.2236, 0, 0.5], ["O", "8n", 0, 0.3049, 0.2844]], "relaxed_in": "r²SCAN", "starting_structure": "a calculated one from the Alexandria database"}, "values": {"refractive_index_at_long_wavelengths": 2.47, "electronic_permittivity": 6.16, "refractive_index_at_589_nm": 2.84, "refractive_index_at_589_nm_by_polarisation": {"along a": 2.76, "along b": 2.13, "along c": 3.62}, "birefringence_at_long_wavelengths": 0.487, "birefringence_at_589_nm": 1.498, "abbe_number": null, "onset_of_direct_absorption_at_1_per_μm_eV": 1.86, "onset_above_band_gap_eV": 0.44, "onset_of_direct_absorption_at_10_per_μm_eV": 1.95, "direct_absorption_at_589_nm_per_μm": 33, "efficiency_of_an_ideal_solar_cell_0.5_μm_thick_by_direct_absorption_percent": 19.0}, "ground_state": {"method": "r²SCAN", "program": "dft", "energy_above_hull_meV_per_atom": 35, "magnetic_order": "antiferromagnetic"}, "notes_on_the_results": {"notes": ["Every transition is moved up by 1.10 eV, which makes the least direct gap 1.60 eV, as in HSE06. The band gap in HSE06 is 1.41 eV, and without phonons nothing is absorbed between the two.", "The transition across r²SCAN's least direct gap is forbidden or nearly so: its Kane energy 2|p|²/m is under 0.01 eV. No transition at that point up to 3.0 eV higher has a mean Kane energy of 1 eV.", "The polarisations' onsets lie close together: their spread, from where one reaches 1 per μm to where all do, is 0.06 eV.", "Up to 9 eV, the mean ε₂, smoothed by 0.1 eV, has 6 peaks, of which the lowest in energy and the most prominent are 6.7 at 2.1 eV, 9.2 at 4.3 eV, 2.9 at 7.6 eV and 4.5 at 8.9 eV.", "Light of 589 nm lies above the direct gap, so the index there is the real part of a complex one, which we haven't tested and which can change fast with the wavelength. The mean index doesn't rise from 656 nm to 486, where it is 3.33 and 2.16, so it has no Abbe number.", "The mean indices, the absorption, its onsets and the efficiency are from n and k averaged over the three principal polarisations, whose permittivities are the eigenvalues of the complex tensor. The electronic permittivity is the mean of those eigenvalues in the static limit, and so needn't be the mean index squared. At 589 nm the three polarisations have indices of 2.13, 2.76 and 3.62, and coefficients 4πk/λ of 12, 16 and 72 per μm. Where the polarisations differ much, a real film or powder can be far from their mean, depending on its grains' size and orientation.", "Sunlight (AM1.5G) offers 32.4 mA/cm² above the band gap of 1.41 eV, of which a film 500 nm thick on a mirror, with no reflection at its front, absorbs 18.8 by direct transitions. With only the radiative loss of a perfect absorber with that gap, a film's efficiency would be 19.0%. That is as uncertain as the absorption near the edge.", "The shift exceeds the gap that it corrects, so the strength of the absorption near the edge is uncertain. Where that absorption is strong, the index is uncertain too, even at long wavelengths. In a magnet one shift for all transitions is crude, and those within an ion's own shell, which colour many such crystals, are missing. With Pa, spin–orbit coupling could lower the edge by anything from almost nothing to about 1.2 eV, and no value from this spectrum is corrected for that. If p, d or f levels of Pa and Os form a band edge, spin–orbit coupling mixes them, which can brighten a weak or forbidden transition, though not one that parity forbids. r²SCAN misplaces the f levels of Pa, so the transitions from or to them are unreliable.", "HSE06 can hold up moments and open a false gap in a compound of a 4d or 5d metal that is really a metal, as many ruthenates and molybdates are.", "The remaining notes are on the crystal's structure and ground state.", "Without a U, the gap in r²SCAN of a compound with moments on an open d shell can be several times too narrow."]}, "run_times": {"this_property": ["HSE06 single point with band energies (24 atoms, 36 k-points, bands at 7 k-points, spin-polarised): 6.9 min on 16 vCPUs (Intel Xeon).", "r²SCAN single point with independent-particle optics, 2 runs (24 atoms, 324 k-points, spin-polarised): 46 s (1 k-point for the optics, 65 empty bands) and 13 min (99 empty bands, k·p interpolation between the k-points) on 16 vCPUs.", "Together these used 5.6 vCPU-hours."]}}